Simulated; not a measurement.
{"series": "cyclo[C(CH)CHCHCHCH]* → cyclo[C(C)CHCHCHCH]* + H*, on the clean faces of conductors", "what_changes": "the face", "about": "These values are gathered from the members' own records, and the series may have further members that aren't given here. A pair of members is compared in the methods that have both. The methods disagree on it if two put it in opposite orders, each by more than any stated margin, and it's otherwise too close to tell if one is within that margin. Signs are counted likewise. A percentage is null where the mean size is within the margin. Agreement between methods doesn't show that they're right.", "quantities": [{"quantity": "the reaction's energy, in eV", "methods_and_checks": ["Plane-wave PAW DFT. rev-vdW-DF2 made the structures and vibrations, from starts that learned potentials proposed, and r²SCAN+rVV10, optB88-vdW and RPBE are single points on those structures. optB88-vdW is close kin to rev-vdW-DF2, so their agreement shows little, and RPBE has no dispersion, so it binds large fragments too weakly. A star marks what is adsorbed. Each fragment is alone in its cell on a clean face, where a film that grows is crowded and rough. Energies are electronic, with no zero-point energy unless they say so. Against 9 binding energies of H, O and small molecules on Ru, Rh and Ir, derived from measurements, the mean absolute error was 0.33 eV (29% of the mean size) in rev-vdW-DF2, 0.49 (43%) in r²SCAN+rVV10, 0.33 (29%) in optB88-vdW and 0.29 (25%) in RPBE. In rev-vdW-DF2, all of them were too strong. RPBE's error is mostly that of NH₃ and two alkanes, which it binds too weakly or not at all. In rev-vdW-DF2, 7 differences between them of over 0.2 eV (0.61 on average) were 25% off, and 100% had the right sign. So rev-vdW-DF2 missed our pass mark (0.2 eV and 25%, with differences under 50% off and 85% right in sign). Trends between faces are barely tested. No measured case had a halogen, a precursor or a large ligand, or was on Mo or a compound."], "members": [{"member": "HfSi(210)", "rev-vdW-DF2": 0.24, "r²SCAN+rVV10": 0.26, "optB88-vdW": 0.23, "RPBE": 0.3}, {"member": "Ir(111)", "rev-vdW-DF2": 0.02, "r²SCAN+rVV10": -0.04, "optB88-vdW": 0.08, "RPBE": 0.07}, {"member": "Ir(211)", "rev-vdW-DF2": -0.51, "r²SCAN+rVV10": -0.62, "optB88-vdW": -0.39, "RPBE": -0.47}, {"member": "Rh(100)", "rev-vdW-DF2": -0.06, "r²SCAN+rVV10": -0.17, "optB88-vdW": 0.02, "RPBE": 0.0}, {"member": "Rh(111)", "rev-vdW-DF2": -0.03, "r²SCAN+rVV10": -0.13, "optB88-vdW": 0.06, "RPBE": 0.05}, {"member": "Rh(211)", "rev-vdW-DF2": -0.41, "r²SCAN+rVV10": -0.46, "optB88-vdW": -0.39, "RPBE": -0.4}, {"member": "Ru(0001)", "rev-vdW-DF2": -0.27, "r²SCAN+rVV10": -0.32, "optB88-vdW": -0.22, "RPBE": -0.23}], "agreement": {"margin": 0.05, "all methods but RPBE": {"on_each_member's_sign": {"agree": 4, "disagree": 1, "too_close_to_tell": 2}, "on_each_pair's_order": {"agree": 18, "disagree": 0, "too_close_to_tell": 3}}, "all methods": {"on_each_member's_sign": {"agree": 4, "disagree": 1, "too_close_to_tell": 2}, "on_each_pair's_order": {"agree": 18, "disagree": 0, "too_close_to_tell": 3}}, "r²SCAN+rVV10 against rev-vdW-DF2": {"on_each_member's_sign": {"agree": 5, "disagree": 0, "too_close_to_tell": 2}, "on_each_pair's_order": {"agree": 19, "disagree": 0, "too_close_to_tell": 2}, "mean_difference": -0.0657, "mean_absolute_difference_as_percent_of_the_mean_size": 32.5, "mean_absolute_difference_in_changes_between_members_as_percent_of_their_mean_size": 16.7}, "optB88-vdW against rev-vdW-DF2": {"on_each_member's_sign": {"agree": 4, "disagree": 0, "too_close_to_tell": 3}, "on_each_pair's_order": {"agree": 18, "disagree": 0, "too_close_to_tell": 3}, "mean_difference": 0.0586, "mean_absolute_difference_as_percent_of_the_mean_size": 27.9, "mean_absolute_difference_in_changes_between_members_as_percent_of_their_mean_size": 16.7}, "RPBE against rev-vdW-DF2": {"on_each_member's_sign": {"agree": 4, "disagree": 0, "too_close_to_tell": 3}, "on_each_pair's_order": {"agree": 19, "disagree": 0, "too_close_to_tell": 2}, "mean_difference": 0.0486, "mean_absolute_difference_as_percent_of_the_mean_size": 22.1, "mean_absolute_difference_in_changes_between_members_as_percent_of_their_mean_size": 8.1}}}, {"quantity": "the barrier, as the rise from the reactants to the highest of them, the top and the products, in eV", "methods_and_checks": ["Plane-wave PAW DFT. rev-vdW-DF2 made the structures and vibrations, from starts that learned potentials proposed, and r²SCAN+rVV10, optB88-vdW and RPBE are single points on those structures. optB88-vdW is close kin to rev-vdW-DF2, so their agreement shows little, and RPBE has no dispersion, so it binds large fragments too weakly. A star marks what is adsorbed. Each fragment is alone in its cell on a clean face, where a film that grows is crowded and rough. Energies are electronic, with no zero-point energy unless they say so. Against 15 barriers of small molecules on Ru, Rh, Ir and NiAl, derived from measurements (three are those of functionals that match molecular beams, one of them RPBE), the mean absolute error was 0.41 eV (46% of the mean size) in rev-vdW-DF2, 0.50 (55%) in r²SCAN+rVV10, 0.35 (39%) in optB88-vdW and 0.16 (18%) in RPBE. On average rev-vdW-DF2 put the 7 from the gas 0.56 eV (77%) too low, the 5 splittings on the surface 0.29 eV (31%) too low and the 3 recombinations 0.28 eV (22%) too high. In rev-vdW-DF2, 29 differences between them of over 0.2 eV (0.87 on average) were 58% off, and 86% had the right sign. So rev-vdW-DF2 missed our pass mark (0.2 eV and 25%, with differences under 50% off and 85% right in sign). RPBE met it. Trends between faces are barely tested. No measured case had a halogen, a precursor or a large ligand, or was on Mo or a silicide."], "members": [{"member": "HfSi(210)", "rev-vdW-DF2": 0.8, "r²SCAN+rVV10": 0.87, "optB88-vdW": 0.83, "RPBE": 0.86}, {"member": "Ir(111)", "rev-vdW-DF2": 0.63, "r²SCAN+rVV10": 0.61, "optB88-vdW": 0.71, "RPBE": 0.69}, {"member": "Ir(211)", "rev-vdW-DF2": 0.39, "r²SCAN+rVV10": 0.35, "optB88-vdW": 0.5, "RPBE": 0.35}, {"member": "Rh(100)", "rev-vdW-DF2": 0.57, "r²SCAN+rVV10": 0.51, "optB88-vdW": 0.64, "RPBE": 0.62}, {"member": "Rh(111)", "rev-vdW-DF2": 0.57, "r²SCAN+rVV10": 0.51, "optB88-vdW": 0.65, "RPBE": 0.63}, {"member": "Rh(211)", "rev-vdW-DF2": 0.21, "r²SCAN+rVV10": 0.21, "optB88-vdW": 0.26, "RPBE": 0.24}, {"member": "Ru(0001)", "rev-vdW-DF2": 0.37, "r²SCAN+rVV10": 0.36, "optB88-vdW": 0.42, "RPBE": 0.4}], "agreement": {"margin": 0.05, "all methods but RPBE": {"on_each_member's_sign": {"agree": 7, "disagree": 0}, "on_each_pair's_order": {"agree": 19, "disagree": 0, "too_close_to_tell": 2}}, "all methods": {"on_each_member's_sign": {"agree": 7, "disagree": 0}, "on_each_pair's_order": {"agree": 19, "disagree": 0, "too_close_to_tell": 2}}, "r²SCAN+rVV10 against rev-vdW-DF2": {"on_each_member's_sign": {"agree": 7, "disagree": 0}, "on_each_pair's_order": {"agree": 19, "disagree": 0, "too_close_to_tell": 2}, "mean_difference": -0.0171, "mean_absolute_difference_as_percent_of_the_mean_size": 7.3, "mean_absolute_difference_in_changes_between_members_as_percent_of_their_mean_size": 21.9}, "optB88-vdW against rev-vdW-DF2": {"on_each_member's_sign": {"agree": 7, "disagree": 0}, "on_each_pair's_order": {"agree": 19, "disagree": 0, "too_close_to_tell": 2}, "mean_difference": 0.0671, "mean_absolute_difference_as_percent_of_the_mean_size": 13.3, "mean_absolute_difference_in_changes_between_members_as_percent_of_their_mean_size": 13.4}, "RPBE against rev-vdW-DF2": {"on_each_member's_sign": {"agree": 7, "disagree": 0}, "on_each_pair's_order": {"agree": 19, "disagree": 0, "too_close_to_tell": 2}, "mean_difference": 0.0357, "mean_absolute_difference_as_percent_of_the_mean_size": 9.3, "mean_absolute_difference_in_changes_between_members_as_percent_of_their_mean_size": 15.8}}}]}